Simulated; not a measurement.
{"series": "Guests put into the same voids of amorphous TiSi, in which only the guest changes", "guest": "Ti", "host": "amorphous TiSi", "what": "One extra Ti atom, put in turn into each cell's roomiest void and the roomiest that lies 4.5 Å or more from that, and the lowest way that was found out of the place in which it comes to rest. That can be the site of a host atom, which it has pushed away. These are single hops, often uphill or with neighbours moving too, and not a path across the film.", "method": "Plane-wave PAW DFT in our DFT code, in neutral cells at the host's own lattice, with a Gaussian smearing of 0.1 eV and no vibrational terms. r²SCAN relaxed the atoms to about 0.025 eV/Å, and ran climbing-image elastic bands to 0.06, at the one k-point (¼, ¼, ¼) and without the program's default test that a top has only one unstable direction. Its energies are single points with a search for lower electronic states, on a shifted 2×2×2 mesh, with a smooth cutoff centred on 510 eV, and are extrapolated to no smearing. PBEsol and RPBE have the same structures, scaled to the host's volume in that functional, with no relaxation or search of their own, so a very low barrier can come out negative. They start from r²SCAN's state, or for a foreign guest from V to Ni afresh, with a moment on it.", "search": "The learned potential PET-MAD-S 1.6 let the guest fall, up to six times, to any lower state that it found within 2 Å or behind a barrier under 0.3 eV. It then pulled it in up to 16 directions until it rested in a well 2 Å or more away, and relaxed up to six of those paths. r²SCAN ran up to four of the lowest. From r²SCAN's start, another learned potential then made bands to up to 32 points around the guest, and r²SCAN ran up to three of the lowest. Where r²SCAN met a lower start, both searches proposed again from there, for up to six rounds in all. r²SCAN's lowest band from the last start that moves the guest 1.8 Å or more is given, with any that ends in a well preferred.", "definitions": "The solution energy is the cell's with the guest, less the host's and that of an atom of the guest's element. Where the host relaxed to a lower state once the guest was taken out, that state is the reference (host_settled_by_eV). The barrier is the path's top over its start, and the top over the element is the sum of those two. Any settling of the glass along the path counts in its top and end. An element's reference is its crystal, relaxed in each functional: hexagonal close-packed Ti. A rate is (kT/h) exp(−barrier/kT), with that prefactor assumed, for a guest that is already at the start. It ignores the hop back, and so is no rate of diffusion. Neighbours lie within 0.45 Å of the sum of the two covalent radii. Charges and volumes are Bader's, and are null where the program warned of unstable basins at or beside the guest, and for Be, whose charges proved erratic. Moments are Hirshfeld's, and in a host that is otherwise no magnet a small one on the cell alone may be an artefact. atoms_near lists those within 3.6 Å of the guest, by their x, y and z from it in Å. band is at the one k-point, and gives each image's distance of the guest from its start in Å, and its energy in eV. Of the other bands, an unfinished one was usually stopped as too high, so its top is no saddle, and one to no well ends under 0.05 eV below its top. band's_warnings are the program's own codes. estimated_change_at_a_relaxed_volume_eV comes from the pressures and the bulk modulus, and isn't included in any value.", "lab_check": "This missed its check. It rests on three loose measurements of Cu's activation energy, with a mark of 25% on average. The last probably includes the energy of solution, and our mean top over the element is 58% under it. We found no value that we could use for amorphous Ta–N, Ta–Si–N, Ti–Si–N, W–N or a carbide. In 32 scored cases in metallic glasses the same barrier was on average 53% off, and too low in all. So these single hops' barriers and rates shouldn't be taken for those of long-range diffusion. No solution energy was checked.", "known_errors": "Sites differ, so in nitrides and carbides a case's mean solution energy has a standard error of about 0.24 eV (34% of its typical size), and its mean barrier one of 0.23 eV (18%). In other hosts those are 0.16 eV (26%) and 0.18 eV (16%). A missed path leaves a barrier too high, and a missed site leaves a solution energy too high and usually its barrier too low. A settling of the glass that no run exposed counts as binding, and leaves a solution energy too low. The later rounds of the search lowered the first round's top by over 0.1 eV in 161 of 791 voids. In 5% of hops the motion across the top is chiefly the host's, so the barrier of the guest's own step may differ. In 15 cases, a search twice as hard from another seed moved 90 solution energies by a mean of 0.24 eV (31% of their mean size): 22 down and 14 up by over 0.1 eV, and at worst by 2.0. It moved 88 barriers by a mean of 0.29 eV (22% of their mean size): 22 down and 24 up by over 0.1 eV, and at worst by 2.5. It moved those 15 cases' mean barriers by a mean of 0.16 eV (12% of their mean size). Going from the one k-point to the mesh moved 1309 barriers of voids and vacancies by a mean of 0.05 eV (5% of their mean size), and a 3×3×3 mesh then moved 16 voids' barriers by a mean of 0.02 eV (1% of their mean size). VASP's r²SCAN, on the same structures, differed from 23 barriers by a mean of 0.005 eV (0.5% of their mean size). The test of a top's order left 13 voids' barriers unchanged, 12 of them in metallic glasses. Three more, in trial cells of nitrides, gave no comparison, as the repeat found a lower start. No larger cell was tried.", "the_host": {"cells": "3 periodic cells with no surface, chosen from four or five for a low energy and no strong Bragg peak, though so small a cell can be partly ordered or demixed. Learned potentials quenched them from the melt (NEP89, under 1 GPa, at about 2, 10 and 30 K/ps). The learned PET-MAD-S 1.6 annealed each briefly and kept whichever of 450 or more local disturbances, swaps of unlike atoms among them, lowered it, and r²SCAN relaxed it to about zero stress. Such a glass can still settle further, and a deposited film can be more porous, less pure or crystalline.", "atoms_in_a_cell": {"Si": 54, "Ti": 54}, "in_r²SCAN_without_spin": {"density_g_cm3": 4.21, "one_cell's_rough_bulk_modulus_GPa": 140, "states_at_the_Fermi_level_per_eV_and_atom": 0.58, "mean_Bader_charges_e": {"Si": -1.16, "Ti": 1.16}}}, "over_the_voids": {"solution_energy_eV": {"count": 6, "mean": {"PBEsol": -0.21, "RPBE": -0.16}, "r²SCAN's_range": [-0.75], "methods'_agreement_beyond_0.05_eV": {"on_each_member's_sign": {"agree": 6, "disagree": 0}, "on_each_pair's_order": {"agree": 12, "disagree": 0, "too_close_to_tell": 3}}}, "barrier_eV": {"count": 6, "mean": {"r²SCAN": 1.37, "PBEsol": 1.33, "RPBE": 1.25}, "r²SCAN's_range": [1.89], "methods'_agreement_beyond_0.05_eV": {"on_each_member's_sign": {"agree": 6, "disagree": 0}, "on_each_pair's_order": {"agree": 15, "disagree": 0}}}, "top_over_the_element_eV": {"count": 6, "mean": {"r²SCAN": 1.15, "PBEsol": 1.13, "RPBE": 1.09}, "r²SCAN's_standard_error": 0.24, "methods'_agreement_beyond_0.05_eV": {"on_each_member's_sign": {"agree": 6, "disagree": 0}, "on_each_pair's_order": {"agree": 11, "disagree": 3, "too_close_to_tell": 1}}}}, "voids": [{"cell": 1, "barrier_eV": {"PBEsol": 0.61, "RPBE": 0.62}, "end_over_start_eV": {"PBEsol": 0.15, "RPBE": 0.13}, "log10_of_the_hop's_rate_per_s": {"100 °C": {"r²SCAN": 3.6, "PBEsol": 4.7, "RPBE": 4.5, "spread": 1.1}, "400 °C": {"r²SCAN": 8.0, "PBEsol": 8.6, "RPBE": 8.5, "spread": 0.6}}, "host_settled_by_eV": {"r²SCAN": 0.14}, "in_r²SCAN": {"start's_distance_from_the_void_Å": 1.5, "at_the_start": {"neighbours": {"Si": {"count": 6, "shortest_Å": 2.36, "mean_Å": 2.59}, "Ti": {"count": 8, "shortest_Å": 2.83, "mean_Å": 3.31}}, "charge_e": 1.18, "volume_Å³": 11.0, "moment_μB": 0.0}, "host_atoms_displaced_over_1_Å_at_the_start": {"Si": 1, "Ti": 3}, "rise_in_the_cell's_pressure_on_insertion_GPa": 1.63, "estimated_change_at_a_relaxed_volume_eV": {"solution_energy": -0.13, "barrier": 0.02}, "at_the_top": {"neighbours": {"Si": {"count": 6, "shortest_Å": 2.37, "mean_Å": 2.53}, "Ti": {"count": 6, "shortest_Å": 2.76, "mean_Å": 3.15}}, "charge_e": 1.0, "volume_Å³": 10.7, "moment_μB": 0.0}, "moving_most_across_the_top": "Si, 2.7 Å from the guest", "at_the_end": {"neighbours": {"Si": {"count": 6, "shortest_Å": 2.45, "mean_Å": 2.59}, "Ti": {"count": 7, "shortest_Å": 2.57, "mean_Å": 3.05}}, "charge_e": 0.9, "volume_Å³": 11.1, "moment_μB": 0.0}, "jump_Å": 2.53, "neighbours_left_behind": 7, "other_atoms_that_moved_over_1_Å": ["Si 1.7", "Si 1.5", "Ti 1.0", "Si 1.0"], "band": [[0.0, 0.0], [0.1, 0.08], [0.3, 0.27], [0.5, 0.38], [0.7, 0.4], [0.9, 0.4], [1.1, 0.54], [1.5, 0.75], [1.8, 0.67], [2.2, 0.45], [2.5, 0.18]], "other_bands'_tops_eV": ["0.75", "0.75", "2.42 (unfinished)"], "moved_with_spin": false, "rise_in_the_cell's_pressure_from_start_to_top_GPa": -0.12}}, {"cell": 1, "barrier_eV": {"PBEsol": 1.51, "RPBE": 1.4}, "end_over_start_eV": {"PBEsol": 1.15, "RPBE": 0.72}, "log10_of_the_hop's_rate_per_s": {"100 °C": {"r²SCAN": -6.9, "PBEsol": -7.6, "RPBE": -6.1, "spread": 1.5}, "400 °C": {"r²SCAN": 2.2, "PBEsol": 1.8, "RPBE": 2.6, "spread": 0.8}}, "in_r²SCAN": {"start's_distance_from_the_void_Å": 0.3, "at_the_start": {"neighbours": {"Si": {"count": 6, "shortest_Å": 2.41, "mean_Å": 2.57}, "Ti": {"count": 8, "shortest_Å": 2.61, "mean_Å": 3.18}}, "charge_e": 0.95, "volume_Å³": 11.0, "moment_μB": 0.0}, "host_atoms_displaced_over_1_Å_at_the_start": {}, "rise_in_the_cell's_pressure_on_insertion_GPa": 1.35, "estimated_change_at_a_relaxed_volume_eV": {"solution_energy": -0.07, "barrier": -0.04}, "at_the_top": {"neighbours": {"Si": {"count": 6, "shortest_Å": 2.4, "mean_Å": 2.59}, "Ti": {"count": 6, "shortest_Å": 2.54, "mean_Å": 3.01}}, "charge_e": 0.88, "volume_Å³": 10.9, "moment_μB": 0.3, "cell's_moment_μB": 0.9, "moment's_size_in_each_method_μB": {"r²SCAN": 0.3, "PBEsol": 0.0, "RPBE": 0.0}, "atoms_near": "Si -0.02 -0.58 -2.33; Si 1.37 1.94 -0.60; Ti 0.79 0.44 2.37; Si -2.47 0.65 -0.20; Ti 1.83 -1.70 -0.88; Si 0.71 -2.03 1.55; Si -1.26 1.84 1.55; Si -1.55 -1.06 2.03; Ti -0.81 2.06 -1.76; Ti -1.12 -2.56 -0.43; Si 3.34 0.55 -0.52"}, "moving_most_across_the_top": "the guest", "at_the_end": {"neighbours": {"Si": {"count": 5, "shortest_Å": 2.45, "mean_Å": 2.64}, "Ti": {"count": 9, "shortest_Å": 2.74, "mean_Å": 3.2}}, "charge_e": 1.05, "volume_Å³": 11.8, "moment_μB": 0.0, "cell's_moment_μB": 0.6}, "jump_Å": 2.7, "neighbours_left_behind": 7, "other_atoms_that_moved_over_1_Å": ["Si 1.8", "Ti 1.7", "Ti 1.4", "Si 1.3", "Ti 1.1", "Si 1.1"], "band": [[0.0, 0.0], [0.2, 0.21], [0.7, 0.98], [1.2, 1.48], [1.7, 1.09], [1.7, 0.68], [1.7, 0.64], [1.8, 0.28], [1.9, 0.51], [2.4, 0.65], [2.7, 0.55]], "band's_warnings": ["neb_end_point"], "other_bands'_tops_eV": ["1.50", "1.58", "1.63 (unfinished)", "1.71 (unfinished)", "2.85 (unfinished)"], "moved_with_spin": false, "rise_in_the_cell's_pressure_from_start_to_top_GPa": 0.35}}, {"cell": 2, "solution_energy_eV": {"r²SCAN": -0.75, "PBEsol": -0.57, "RPBE": -0.56}, "barrier_eV": {"r²SCAN": 1.89, "PBEsol": 1.88, "RPBE": 1.78}, "top_over_the_element_eV": {"r²SCAN": 1.14, "PBEsol": 1.31, "RPBE": 1.22}, "end_over_start_eV": {"r²SCAN": 1.13, "PBEsol": 1.18, "RPBE": 1.04}, "log10_of_the_hop's_rate_per_s": {"100 °C": {"r²SCAN": -12.6, "PBEsol": -12.5, "RPBE": -11.2, "spread": 1.4}, "400 °C": {"r²SCAN": -1.0, "PBEsol": -0.9, "RPBE": -0.2, "spread": 0.8}}, "in_r²SCAN": {"start's_distance_from_the_void_Å": 1.0, "at_the_start": {"neighbours": {"Si": {"count": 7, "shortest_Å": 2.5, "mean_Å": 2.64}, "Ti": {"count": 7, "shortest_Å": 2.63, "mean_Å": 3.16}}, "charge_e": 1.1, "volume_Å³": 10.9, "moment_μB": 0.2, "cell's_moment_μB": 0.6}, "host_atoms_displaced_over_1_Å_at_the_start": {"Si": 1}, "rise_in_the_cell's_pressure_on_insertion_GPa": 1.53, "estimated_change_at_a_relaxed_volume_eV": {"solution_energy": -0.08, "barrier": -0.06}, "at_the_top": {"neighbours": {"Si": {"count": 4, "shortest_Å": 2.43, "mean_Å": 2.59}, "Ti": {"count": 8, "shortest_Å": 2.59, "mean_Å": 3.07}}, "charge_e": 0.95, "volume_Å³": 12.0, "moment_μB": 0.4, "cell's_moment_μB": 0.8, "moment's_size_in_each_method_μB": {"r²SCAN": 0.4, "PBEsol": 0.0, "RPBE": 0.0}}, "moving_most_across_the_top": "the guest", "at_the_end": {"neighbours": {"Si": {"count": 5, "shortest_Å": 2.46, "mean_Å": 2.6}, "Ti": {"count": 7, "shortest_Å": 2.59, "mean_Å": 2.93}}, "charge_e": 0.92, "volume_Å³": 11.1, "moment_μB": 0.0}, "jump_Å": 2.09, "neighbours_left_behind": 8, "other_atoms_that_moved_over_1_Å": ["Si 2.9"], "band": [[0.0, 0.0], [0.0, 1.24], [0.4, 0.61], [0.2, 1.41], [0.3, 1.73], [0.2, 0.77], [0.1, 0.54], [0.2, 0.86], [1.7, 1.96], [2.0, 1.73], [2.1, 1.14]], "other_bands'_tops_eV": ["2.67", "2.61 (unfinished)", "2.81 (unfinished)", "2.81 (unfinished)", "2.86 (unfinished)"], "moved_with_spin": false, "rise_in_the_cell's_pressure_from_start_to_top_GPa": 0.45}}, {"cell": 2, "solution_energy_eV": {"r²SCAN": 0.42, "PBEsol": 0.31, "RPBE": 0.46}, "barrier_eV": {"r²SCAN": 1.0, "PBEsol": 0.95, "RPBE": 0.89}, "top_over_the_element_eV": {"r²SCAN": 1.41, "PBEsol": 1.26, "RPBE": 1.35}, "end_over_start_eV": {"r²SCAN": 0.49, "PBEsol": 0.51, "RPBE": 0.4}, "log10_of_the_hop's_rate_per_s": {"100 °C": {"r²SCAN": -0.6, "PBEsol": 0.0, "RPBE": 0.8, "spread": 1.4}, "400 °C": {"r²SCAN": 5.7, "PBEsol": 6.0, "RPBE": 6.5, "spread": 0.8}}, "in_r²SCAN": {"start's_distance_from_the_void_Å": 1.2, "at_the_start": {"neighbours": {"Si": {"count": 6, "shortest_Å": 2.48, "mean_Å": 2.62}, "Ti": {"count": 8, "shortest_Å": 2.68, "mean_Å": 3.06}}, "charge_e": 1.06, "volume_Å³": 10.8, "moment_μB": 0.0}, "host_atoms_displaced_over_1_Å_at_the_start": {"Si": 4, "Ti": 1}, "rise_in_the_cell's_pressure_on_insertion_GPa": 1.21, "estimated_change_at_a_relaxed_volume_eV": {"solution_energy": -0.05, "barrier": -0.02}, "at_the_top": {"neighbours": {"Si": {"count": 6, "shortest_Å": 2.47, "mean_Å": 2.64}, "Ti": {"count": 6, "shortest_Å": 2.58, "mean_Å": 2.99}}, "charge_e": 0.99, "volume_Å³": 11.2, "moment_μB": 0.0, "cell's_moment_μB": 0.5}, "moving_most_across_the_top": "the guest", "at_the_end": {"neighbours": {"Si": {"count": 6, "shortest_Å": 2.46, "mean_Å": 2.67}, "Ti": {"count": 7, "shortest_Å": 2.6, "mean_Å": 3.17}}, "charge_e": 0.94, "volume_Å³": 11.9, "moment_μB": 0.2, "cell's_moment_μB": 0.2}, "jump_Å": 1.98, "neighbours_left_behind": 5, "other_atoms_that_moved_over_1_Å": ["Si 2.1", "Ti 1.3", "Si 1.1", "Ti 1.1", "Si 1.1"], "band": [[0.0, 0.0], [0.2, 0.04], [0.4, 0.19], [0.6, 0.23], [0.7, 0.46], [0.8, 0.71], [0.9, 0.79], [1.1, 0.9], [1.5, 0.79], [1.8, 0.5], [2.0, 0.39]], "other_bands'_tops_eV": ["1.33", "1.51", "1.54", "1.30 (unfinished)", "1.70 (unfinished)", "1.92 (unfinished)"], "moved_with_spin": false, "rise_in_the_cell's_pressure_from_start_to_top_GPa": 0.25}}, {"cell": 3, "solution_energy_eV": {"r²SCAN": -0.57, "RPBE": -0.5}, "barrier_eV": {"r²SCAN": 1.79, "PBEsol": 1.64, "RPBE": 1.63}, "top_over_the_element_eV": {"r²SCAN": 1.23, "PBEsol": 1.17, "RPBE": 1.13}, "end_over_start_eV": {"PBEsol": -0.2, "RPBE": -0.03}, "log10_of_the_hop's_rate_per_s": {"100 °C": {"r²SCAN": -11.3, "PBEsol": -9.2, "RPBE": -9.1, "spread": 2.2}, "400 °C": {"r²SCAN": -0.3, "PBEsol": 0.9, "RPBE": 1.0, "spread": 1.3}}, "host_settled_by_eV": {"r²SCAN": 0.27}, "in_r²SCAN": {"start's_distance_from_the_void_Å": 0.9, "at_the_start": {"neighbours": {"Si": {"count": 6, "shortest_Å": 2.44, "mean_Å": 2.64}, "Ti": {"count": 8, "shortest_Å": 2.84, "mean_Å": 3.09}}, "charge_e": 1.04, "volume_Å³": 11.2, "moment_μB": 0.0}, "host_atoms_displaced_over_1_Å_at_the_start": {"Si": 4, "Ti": 2}, "rise_in_the_cell's_pressure_on_insertion_GPa": 1.64, "estimated_change_at_a_relaxed_volume_eV": {"solution_energy": -0.17, "barrier": -0.02}, "at_the_top": {"neighbours": {"Si": {"count": 6, "shortest_Å": 2.43, "mean_Å": 2.76}, "Ti": {"count": 6, "shortest_Å": 2.79, "mean_Å": 3.12}}, "charge_e": 0.93, "volume_Å³": 13.2, "moment_μB": 0.0}, "moving_most_across_the_top": "Ti, 3.6 Å from the guest", "at_the_end": {"neighbours": {"Si": {"count": 7, "shortest_Å": 2.55, "mean_Å": 2.68}, "Ti": {"count": 6, "shortest_Å": 2.59, "mean_Å": 3.0}}, "charge_e": 1.01, "volume_Å³": 11.1, "moment_μB": 0.0}, "jump_Å": 2.93, "neighbours_left_behind": 8, "other_atoms_that_moved_over_1_Å": ["Ti 2.2", "Si 1.7"], "band": [[0.0, 0.0], [0.4, 0.42], [0.6, 1.12], [1.1, 1.31], [1.4, 1.82], [2.0, 1.31], [2.3, 0.6], [2.4, 0.45], [2.6, 0.56], [2.9, 0.43], [2.9, -0.05]], "other_bands'_tops_eV": ["1.82", "2.36 (unfinished)", "2.38 (unfinished)", "2.52 (unfinished)", "2.52 (unfinished)", "2.78 (unfinished)"], "moved_with_spin": false, "rise_in_the_cell's_pressure_from_start_to_top_GPa": 0.14}}, {"cell": 3, "barrier_eV": {"PBEsol": 1.42, "RPBE": 1.18}, "end_over_start_eV": {"PBEsol": 0.27, "RPBE": 0.15}, "log10_of_the_hop's_rate_per_s": {"100 °C": {"r²SCAN": -5.7, "PBEsol": -6.2, "RPBE": -3.1, "spread": 3.1}, "400 °C": {"r²SCAN": 2.8, "PBEsol": 2.6, "RPBE": 4.3, "spread": 1.7}}, "in_r²SCAN": {"start's_distance_from_the_void_Å": 0.9, "at_the_start": {"neighbours": {"Si": {"count": 7, "shortest_Å": 2.6, "mean_Å": 2.7}, "Ti": {"count": 7, "shortest_Å": 2.59, "mean_Å": 2.99}}, "charge_e": 1.01, "volume_Å³": 10.9, "moment_μB": 0.0, "cell's_moment_μB": 0.9}, "host_atoms_displaced_over_1_Å_at_the_start": {"Si": 1}, "rise_in_the_cell's_pressure_on_insertion_GPa": 1.46, "estimated_change_at_a_relaxed_volume_eV": {"solution_energy": -0.08, "barrier": -0.07}, "at_the_top": {"neighbours": {"Si": {"count": 4, "shortest_Å": 2.34, "mean_Å": 2.56}, "Ti": {"count": 8, "shortest_Å": 2.65, "mean_Å": 2.97}}, "charge_e": 0.73, "volume_Å³": 12.7, "moment_μB": 0.4, "cell's_moment_μB": 1.0, "moment's_size_in_each_method_μB": {"r²SCAN": 0.4, "PBEsol": 0.0, "RPBE": 0.0}}, "moving_most_across_the_top": "the guest", "at_the_end": {"neighbours": {"Si": {"count": 5, "shortest_Å": 2.58, "mean_Å": 2.74}, "Ti": {"count": 7, "shortest_Å": 2.7, "mean_Å": 2.94}}, "charge_e": 0.84, "volume_Å³": 13.0, "moment_μB": 0.2, "cell's_moment_μB": 1.4}, "jump_Å": 2.45, "neighbours_left_behind": 8, "other_atoms_that_moved_over_1_Å": ["Si 2.4", "Ti 1.4"], "band": [[0.0, 0.0], [0.1, 0.12], [0.1, 0.27], [1.3, 0.76], [1.8, 1.25], [2.4, 0.79], [2.5, 0.06]], "other_bands'_tops_eV": ["1.29", "1.32", "1.50 (unfinished)", "1.52 (unfinished)", "1.84 (unfinished)"], "moved_with_spin": false, "rise_in_the_cell's_pressure_from_start_to_top_GPa": 0.55}}], "run_times": ["a search for paths on the learned potential PET-MAD-S 1.6 (109 atoms): 3,913 s on 16 vCPUs (AMD EPYC).", "r²SCAN relaxations and elastic bands in our DFT code, for a guest in a void, 6 runs (109 atoms): 469 to 2,878 s each on 16 vCPUs (AMD EPYC, AMD EPYC 9755, Intel Xeon, Intel Xeon 6975P-C).", "searches for saddles and their ends with a learned potential, and not DFT, 7 runs (109 atoms): 106 to 164 s each on one shared H100.", "r²SCAN relaxations and elastic bands in our DFT code, for a guest in a void, 9 runs (109 atoms): 46 to 131 s each on one H100.", "searches for lower electronic states, and single points in r²SCAN, PBEsol and RPBE, in our DFT code, 9 runs (108 to 109 atoms): 35 to 192 s each on one H100.", "a search for paths on the learned potential PET-MAD-S 1.6, 2 runs (109 atoms): 2,252 to 2,271 s each on 4 vCPUs (AMD EPYC).", "r²SCAN relaxation of an element's crystal in our DFT code (2 atoms): 12 s on 8 vCPUs (AMD EPYC).", "PBEsol relaxation of an element's crystal in our DFT code (2 atoms): 8 s on 8 vCPUs (AMD EPYC).", "RPBE relaxation of an element's crystal in our DFT code (2 atoms): 8 s on 8 vCPUs (AMD EPYC).", "searches for lower electronic states, and single points in r²SCAN, PBEsol and RPBE, in our DFT code, 2 runs (108 atoms): 31 to 33 s each on one H200."]}